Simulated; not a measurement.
{"formula": "Sr2CuAgP2", "space_group": "P-6m2", "property": "band gap under pressure", "method": {"name": "r²SCAN, from cells of slightly less and more volume with the shape and atoms relaxed, at 0 K", "program": "dft", "known_error": "In our tests of r²SCAN on nine mostly stiff crystals without moments, the gap's dE/d ln V was on average 1.0 eV from the measured one and its dE/dP 7 meV per GPa, though a soft crystal's error per GPa can be many times that."}, "caution": "Some of these results are doubtful; see the notes after them.", "structure": {"cell": {"a": 4.272, "c": 8.394}, "sites": [["Sr", "2g", 0, 0, 0.247], ["Cu", "1c", "1/3", "2/3", 0], ["Ag", "1f", "2/3", "1/3", 0.5], ["P", "1d", "1/3", "2/3", 0.5], ["P", "1e", "2/3", "1/3", 0]], "relaxed_in": "r²SCAN", "starting_structure": "a calculated one from the Open Quantum Materials Database"}, "values": {"gap_slope_with_pressure_meV_per_GPa": -4.7, "gap_slope_with_log_volume_eV": 0.3, "least_direct_gap_slope_with_log_volume_eV": -4.05, "hydrostatic_bulk_modulus_GPa": 64.0}, "ground_state": {"method": "r²SCAN", "program": "dft", "energy_above_hull_meV_per_atom": 30, "band_gap_eV": 0.25, "magnetic_order": "none"}, "notes_on_the_results": {"notes": ["With 1% less and more volume (steps of 0.01 in ln V), and the shape and atoms relaxed, the pressure changes by +0.65 and −0.63 GPa, which is a bulk modulus of 64.0 GPa. Each 1% of volume changes a by 0.25% and c by 0.50%.", "The r²SCAN gap changes by −3 meV when squeezed and by +3 meV when stretched, so dE/d ln V is 0.30 eV and dE/dP is −4.7 meV per GPa.", "The least direct gap changes by +40 meV when squeezed and by −41 meV when stretched, so its dE/d ln V is −4.05 eV and its dE/dP is 63.2 meV per GPa.", "A slope of under 1 eV in the volume is within the method's error, so even its sign is unsure.", "The remaining notes are on the crystal's structure and ground state.", "In r²SCAN, a gap as narrow as this crystal's is often half the real one, or less."]}, "run_times": {"this_property": ["r²SCAN relaxation in a fixed cell, 5 runs (6 atoms, 405 k-points): from 11 s (1 step) to 17 s (2 steps) on 4 vCPUs (AMD EPYC), summing to 67 s.", "r²SCAN single point with band energies, 3 runs (6 atoms, 256 k-points, bands at 110 k-points): 17 to 19 s each on 4 vCPUs (AMD EPYC), summing to 55 s.", "Together these used 8.1 vCPU-minutes."]}}